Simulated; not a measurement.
{"formula": "LiGaOS", "space_group": "Pmc2_1", "property": "spin–orbit splittings at the band edges", "method": {"name": "r²SCAN with spin–orbit coupling", "program": "dft", "known_error": "In our tests on 11 semiconductors with no atom heavier than tellurium, r²SCAN's split-off energies were typically 5% under the measured ones (in Carrier and Wei, arXiv:cond-mat/0403409), while its gaps are usually too narrow, and its spin splittings have had only one test against measurement (Sakano et al., arXiv:1205.3005)."}, "notes": ["The bands, and so the gap, were made self-consistent with spin–orbit coupling, with no atom moved.", "Coordinates of k are in the reciprocal axes of the conventional cell.", "The remaining notes are on the crystal's structure and ground state.", "The gap in r²SCAN is typically 20 to 30% too narrow, by our tests."], "values": {"r²SCAN_gap_without_the_coupling_eV": 3.65, "r²SCAN_gap_with_the_coupling_eV": 3.65, "valence_top_at": "near k = (0.5, 0, 0.4)", "conduction_bottom_at": "Γ", "valence_spin_splitting_meV": 0, "conduction_spin_splitting_meV": 0, "conduction_spin_splitting_coefficient_α_eV_Å": "under 0.05"}, "structure": {"cell": {"a": 3.562, "b": 6.445, "c": 5.403}, "sites": [["Li", "2a", 0, 0.22, 0], ["Ga", "2b", 0.5, 0.3704, 0.4149], ["O", "2b", 0.5, 0.372, 0.069], ["S", "2a", 0, 0.1844, 0.5408]], "relaxed_in": "r²SCAN", "starting_structure": "a calculated one from the Open Quantum Materials Database"}, "ground_state": {"method": "r²SCAN", "program": "dft", "energy_above_hull_meV_per_atom": 39, "magnetic_order": "none"}, "notes_on_the_results": {"notes": ["Without the coupling, neither edge is a threefold level that lies clear of the other bands, so no split-off energy is given.", "Spins at the valence edge: the band's two branches lie within 1 meV of each other. The edge lies 0.121 Å⁻¹ from the zone-boundary point k = (0.5, 0, 0.5), where time reversal makes them meet, and 75 meV higher than the band there. That is more than the splitting, so the edge has been moved by something else, and no linear coefficient describes it.", "Spins at the conduction edge: the band's two branches lie within 1 meV of each other. Near Γ they have no splitting that is linear in k, or one with a coefficient under 0.05 eV Å. The fit gives about 0.021, which is too small to be resolved here."]}, "run_times": {"this_property": ["r²SCAN+SOC single point with band energies (8 atoms, 90 k-points, with a search for the band edges over many further k-points): 20 s on 16 vCPUs (Intel Xeon)."]}}